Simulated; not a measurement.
{"material": "amorphous Si₉₁B₉ oxynitride with 24% N", "family": "silicate glasses and oxynitrides", "design": {"base": "Si", "second": "B", "second_percent": 9, "third": null, "third_percent": 0, "fourth": null, "fourth_percent": 0, "nitrogen": 24}, "nominal_atomic_percent": {"B": 3.28, "N": 15.26, "O": 48.32, "Si": 33.14}, "method": "The learned potential PET-MAD-S 1.6 cooled 6 melts of about 101 atoms (starting temperature 4300 to 4500 K) at 120 K/ps, with its pressure corrected to DFT's, to 45% of their starting temperature, and then to 300 K in a few ps. r²SCAN+rVV10 then relaxed each glass's atoms and volume at 0 K. Springs kept the hot anions from pairing. So fast a quench leaves more disorder than a real glass has, and the composition may really crystallise or unmix. VASP then calculated the cells in r²SCAN+rVV10 at one k-point, without spin. A cell counts as relaxed if no force is over 0.15 eV/Å. A learned potential proposes how the ions follow a strain or a field, and directions in which it slides are pinned. That can leave one cell's modulus a fifth too high. The moduli are Voigt's averages, an upper bound. Neighbours are counted within 1.32 times the cation's usual distance to its three nearest anions, and their means are over the cations. The mean bond length averages each kind of bond's median. The formation energy is from the elements' crystals and molecules, whose runs had their own cutoff and k-meshes, with no correction. The electrons' responses are plain r²SCAN's. The spectrum is of independent electrons on a finer mesh, with the empty bands raised by HSE06's shift. Tauc's line is fitted where α is 30,000 to 200,000 per cm, and no gap is given where it ends well below the cells' lowest transitions. The index is at 633 nm, from ε∞ in a finite field, with that spectrum's dispersion.", "check_against_measurements": {"summary": "Against measurements on dense films and bulk glasses of oxides and oxynitrides, this method's mean error, and its root-mean-square error in a change, were: density 1% low and 5% (45 cases); Young's modulus 18% low and 21% (29 cases); index 1% high and 3% (34 cases); dielectric constant κ 3% low and 37% (76 cases); Tauc gap 13% low and 23% (31 cases, and 1 with no value). Over amorphous materials of all sorts, they were 1% high and 2% for 50 bond lengths, and 1% high and 13% for 53 coordination numbers. No formation energy or thermal conductivity was compared.", "properties": {"density": {"bar": "met", "least_change_taken_as_resolved": "12%"}, "Young's modulus": {"bar": "missed, with an error in a change of 21% (23% among films), against a bar of 11% and 64% for predicting no change", "least_change_taken_as_resolved": "26%"}, "refractive index": {"bar": "missed, with an error in a change of 4.1% among films, against a bar of 3.5% and 19% for predicting no change", "least_change_taken_as_resolved": "7%"}, "dielectric constant κ": {"bar": "missed, with an error in a change of 37% (45% among films), against a bar of 15% and 90% for predicting no change", "least_change_taken_as_resolved": "45%"}, "Tauc gap": {"bar": "missed, with an error in a change of 23%, against a bar of 9% and 39% for predicting no change", "least_change_taken_as_resolved": "26%"}, "mean bond length": {"bar": "missed, with an error in a change of 2.7% among films, against a bar of 2% and 22% for predicting no change", "least_change_taken_as_resolved": "4%"}, "mean coordination number": {"bar": "missed, with an error in a change of 13% (15% among films), against a bar of 10% and 69% for predicting no change", "least_change_taken_as_resolved": "17%"}}}, "caution": "Some of these results are doubtful; see the notes after them.", "density_g_per_cm3": {"mean": 2.402, "standard_error": 0.052, "cells": 6}, "youngs_modulus_gpa": {"mean": 90.322, "standard_error": 6.8, "cells": 6}, "refractive_index": {"mean": 1.6, "standard_error": 0.019, "cells": 4}, "static_dielectric_constant": {"mean": 4.73, "standard_error": 0.181, "cells": 4}, "tauc_gap_ev": {"mean": 5.554, "standard_error": 0.34, "cells": 4}, "mean_coordination": {"mean": 3.873, "standard_error": 0.017, "cells": 6}, "mean_bond_length_angstrom": {"mean": 1.641, "standard_error": 0.002, "cells": 6}, "formation_energy_ev_per_atom": {"mean": -2.367, "standard_error": 0.009, "cells": 6}, "reuss_lower_bound_on_youngs_modulus_gpa": 82.648, "neighbours": {"B": {"N": {"number": 1.15, "median_distance_angstrom": 1.449}, "O": {"number": 1.6, "median_distance_angstrom": 1.37}}, "N": {"B": {"number": 0.25, "median_distance_angstrom": 1.449}, "Si": {"number": 2.609, "median_distance_angstrom": 1.733}}, "O": {"B": {"number": 0.11, "median_distance_angstrom": 1.37}, "Si": {"number": 1.908, "median_distance_angstrom": 1.624}}, "Si": {"N": {"number": 1.2, "median_distance_angstrom": 1.733}, "O": {"number": 2.785, "median_distance_angstrom": 1.624}}}, "spectrum": {"note": "Near and below the gap it includes the defect states that so fast a quench leaves.", "photon_energy_ev": [4.6, 5.1, 5.6, 6.1, 6.6, 7.1, 7.6, 8.1, 8.6], "epsilon_2": [0.003, 0.011, 0.04, 0.066, 0.158, 0.438, 0.506, 0.686, 1.017]}, "notes_on_the_results": {"known_limit": "Over the 6 cells of amorphous Si₉₁B₉ oxynitride with 24% N, 5 of the 20 B atoms have only two neighbours. The learned potential's fast quench often leaves such atoms, so boron's coordination here, and the properties that depend on it, needn't be a real glass's.", "remarks": ["HSE06's highest filled and lowest empty levels at Γ, which may be a defect's, lie 4.48, 3.98, 4.66, 4.13 eV apart in the cells. It puts the six levels on each side of the gap 0.98 eV further apart, on average, than r²SCAN does.", "Tauc's line is fitted to the cells' mean r²SCAN spectrum of independent electrons, raised by that much, where α is 30,000 to 200,000 cm⁻¹. α first reaches 10,000 cm⁻¹ at 6.05 eV and 100,000 cm⁻¹ at 7.55 eV.", "The cells' own indices are 1.644, 1.612, 1.557, 1.585, and those cells' mean density is 2.429 g/cm³."]}, "run_times": ["melt and quench on the learned potential PET-MAD-S 1.6 (with VASP's single points, to correct its pressure), 6 runs (99 to 104 atoms): 3,962 to 7,757 s each on 4 vCPUs (AMD EPYC, Intel Xeon).", "r²SCAN+rVV10 relaxation in VASP, 6 runs (99 to 104 atoms): 279 to 809 s each on 16 vCPUs (AMD EPYC).", "r²SCAN response to a field in VASP, 4 runs (99 to 104 atoms): 454 to 1,887 s each on 16 vCPUs (AMD EPYC, Intel Xeon).", "r²SCAN+rVV10 force constants in VASP, 4 runs (99 to 104 atoms): 305 to 564 s each on 16 vCPUs (AMD EPYC, Intel Xeon).", "r²SCAN+rVV10 elastic constants in VASP, 6 runs (99 to 104 atoms): 670 to 1,253 s each on 16 vCPUs (AMD EPYC, Intel Xeon).", "HSE06 levels in VASP, 4 runs (99 to 104 atoms): 136 to 186 s each on 16 vCPUs (AMD EPYC).", "r²SCAN optical spectrum in VASP, 4 runs (99 to 104 atoms): 373 to 669 s each on 16 vCPUs (AMD EPYC).", "r²SCAN response to a field in VASP (again, by damped steps, as the Born charges had missed their sum rule) (104 atoms): 899 s on 16 vCPUs (Intel Xeon)."]}